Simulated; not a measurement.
{"formula": "Ti5ZnIn2", "space_group": "I4/mmm", "property": "plasma frequency and Fermi velocity", "method": {"name": "r²SCAN", "program": "The DFT code and BoltzTraP2 26.3.1", "known_error": "In our tests on 28 metals, its plasma frequencies missed the measured ones by 13% in the median and were mostly too high, most of all in the magnets Fe and FeSn, at 1.7 and 2.6 times the measured."}, "notes": ["BoltzTraP2 interpolated the bands from 1224 irreducible k-points. The sums over the Fermi surface are at 300 K, without spin–orbit coupling. The plasma frequency is Drude's, unscreened. All electrons are taken to have one mean free path λ, which isn't calculated. Correlations that make electrons heavier are left out.", "These are the figures of the magnetic order that is given, and can change much with that order.", "The remaining notes are on the crystal's structure and ground state.", "r²SCAN can give a metal moments that are too large, or that the real one lacks, and can choose the wrong order."], "caution": "The crystal's structure or ground state is in some doubt; see the notes after the results.", "structure": {"cell": {"a": 4.082, "c": 17.103}, "sites": [["Ti", "2a", 0, 0, 0], ["Ti", "8g", 0, 0.5, 0.1173], ["Zn", "2b", 0, 0, 0.5], ["In", "4e", 0, 0, 0.2499]], "relaxed_in": "r²SCAN", "starting_structure": "a calculated one from the Alexandria database"}, "values": {"plasma_frequency_eV": 2.66, "rms_fermi_velocity_1e5_m_per_s": 2.25, "resistivity_times_mean_free_path_1e-16_ohm_m2": 19.2, "lowest_plasma_frequency_eV": 1.57, "highest_plasma_frequency_eV": 3.07, "resistivity_times_mean_free_path_along_best_axis_1e-16_ohm_m2": 15.2, "resistivity_times_mean_free_path_along_worst_axis_1e-16_ohm_m2": 39.8}, "ground_state": {"method": "r²SCAN", "program": "dft", "energy_above_hull_meV_per_atom": 68, "magnetic_order": "antiferromagnetic", "kind_of_order_is_decided_in_this_method": false}, "notes_on_the_results": {"notes": ["The plasma frequency is 3.07 eV in the ab plane and 1.57 along c, with a root mean square of 2.66. On their own k-mesh, these sums have 0.95 states per eV and atom at the Fermi level.", "The resistivity times λ is 15.2 × 10⁻¹⁶ Ω m² in the ab plane and 39.8 along c, with a harmonic mean of 19.2.", "The remaining notes are on the crystal's structure and ground state.", "The magnetic order is undecided, since the lowest states are too close to rank with confidence."]}, "run_times": {"this_property": ["r²SCAN single point with band energies, 10 runs (16 atoms, 288 k-points, spin-polarised): from 20 s (bands at 40 k-points) to 86 s (bands at 320 k-points) on 16 vCPUs (AMD EPYC), summing to 11 min.", "BoltzTraP2, band interpolation and Boltzmann transport, 5 runs (16 atoms, 22 bands): from 4 s (40 irreducible k-points) to 15 s (1,224 irreducible k-points) on 4 vCPUs (Intel Xeon), summing to 36 s.", "Together these used 2.9 vCPU-hours."]}}